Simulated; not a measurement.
{"formula": "Ni14PdCu", "space_group": "Amm2", "property": "orbital make-up of the electronic states", "method": {"name": "r²SCAN, with Löwdin's projections of the states", "program": "our DFT code", "known_error": "In our tests on 61 crystals, our DFT code and VASP agreed within 0.05 eV on a centre and 1 point on a share nine times in ten, but another choice of orbitals often changes a share by 10 to 60% of itself, and typically moves a centre by 0.1 eV, or by 0.3 for an early metal's d and 0.7 for a metal's p."}, "notes": ["Our DFT code projects the states on free atoms' orbitals, made orthogonal by Löwdin's method, and our own script averages over energy, so counts and shares are approximate.", "A shell's centre is the mean energy of the middle 80% of its filled states, over all its element's atoms, and its marks are the means around their 10% and 90% points. Its count includes its share of the bonds, so a formally empty shell has one too.", "Energies are from the Fermi level, and states are counted down to −12 eV. A shell may have gaps between its marks, so its centre is a mean and needn't be a level. Weight in a distant band can pull a mark far out, and the centre too.", "Densities of states are of both spins, and are converged to about 5%, except beside narrow peaks and in dips. Those at the Fermi level are averaged over about 0.1 eV, so beside a steep edge they take in its tail.", "The rest of the states lies in shells that aren't named, such as most elements' outer s, or in no orbital, as between the atoms. Most metals' empty p shells aren't projected on, so their neighbours' counts and shares take in part of that weight.", "The remaining notes are on the crystal's structure and ground state.", "r²SCAN can give a metal moments that are too large, or that the real one lacks, and can choose the wrong order."], "structure": {"cell": {"a": 8.152, "b": 4.978, "c": 8.636}, "sites": [["Ni", "2a", 0, 0, 0], ["Ni", "2a", 0, 0, 0.5003], ["Ni", "4c", 0.2451, 0, 0.1634], ["Ni", "4c", 0.2488, 0, 0.6652], ["Ni", "4d", 0, 0.2501, 0.7488], ["Ni", "4e", 0.5, 0.2489, 0.0824], ["Ni", "8f", 0.2432, 0.2471, 0.9169], ["Pd", "2b", 0.5, 0, 0.3324], ["Cu", "2b", 0.5, 0, 0.833]], "relaxed_in": "r²SCAN", "starting_structure": "a calculated one from the Alexandria database"}, "values": {"filled_shells": {"Ni 3d": {"electrons_per_atom": 8.8, "centre_eV": -2.27, "lower_mark_eV": -4.3, "upper_mark_eV": -0.7}, "Pd 4d": {"electrons_per_atom": 9.3, "centre_eV": -3.88, "lower_mark_eV": -5.6, "upper_mark_eV": -1.2}, "Cu 3d": {"electrons_per_atom": 9.7, "centre_eV": -2.96, "lower_mark_eV": -4.6, "upper_mark_eV": -1.3}}, "states_at_the_fermi_level_per_eV_per_atom": 1.13, "mean_states_per_eV_per_atom_in_ranges_from_the_fermi_level": {"−1.5 to 0 eV": 1.82, "−0.3 to 0 eV": 1.12, "0 to 0.3 eV": 1.04, "0 to 1.5 eV": 0.65}, "shares_at_the_fermi_level_percent": {"Ni 3d": 87, "Pd 4d": 2, "Cu 3d": 2, "the rest": 9}, "states_at_the_fermi_level_per_eV_per_atom_of_its_element": {"Ni 3d": 1.12, "Pd 4d": 0.44, "Cu 3d": 0.35}}, "ground_state": {"method": "r²SCAN", "program": "our DFT code", "energy_above_hull_meV_per_atom": 58, "magnetic_order": "ferromagnetic"}, "notes_on_the_results": {"notes": ["Within 1.5 eV of the Fermi level the density of states, per eV and atom and averaged over about 0.1 eV, is highest (3.05) at −1.10 eV. Within 1.5 eV of the Fermi level it is lowest (0.29) at the upper end of that range."]}, "run_times": {"this_property": ["Our DFT code, r²SCAN single point with density of states (16 atoms, 320 k-points, 1,800-point k-mesh for the density of states, spin-polarised): 5.6 min on 16 vCPUs (AMD EPYC)."]}}